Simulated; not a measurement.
{"step": "a step that breaks As99–As104 and N248–H251 and forms As101–H251 and As104–N248, which the search gave in place of As• + NH₃ → As–NH₂ + H", "site": "a dangling bond on As, backed by one Al, one Ga and one In", "place": "1.1 Å into the In₀.₅Ga₀.₅As from interface 1, the upper As-terminated (001) face of In₀.₅Ga₀.₅As under Al₂O₃", "stack": "Al₂O₃ on As-terminated In₀.₅Ga₀.₅As(001)", "model": "The clean cell has 247 atoms and is 11.8 × 11.7 Å in the plane. It repeats 20 Å of In₀.₅Ga₀.₅As and 12 Å of amorphous Al₂O₃, with no vacuum. The cell is a periodic stack of 20 Å of In₀.₅Ga₀.₅As(001), at its own r²SCAN lattice in the plane, and 12 Å of amorphous Al₂O₃, of about 3.2 g/cm³. The alloy is ordered, with In and Ga in alternate planes that are normal to the interface. The channel's two faces have 13 As–Al and 4 As–H bonds, and 4 As–As between their own atoms. The film has just enough oxygen to close every shell. The learned potentials NEP89 and PET-MAD melted the film and cooled it over about 110 ps, with restraints that kept the faces' chosen bonds, the layers and a small dipole, and kept it from crystallising. It was chosen from several such quenches for a clean gap and a weak field in the channel, in r²SCAN. r²SCAN made and undid 12 defects in it, to let it settle, and relaxed its atoms and its period. A real interface has many local structures, and this is only one model. Its faces' As was allowed to bond to the film's metal but not to O, which sets a large dipole. Seven As atoms there are threefold. In HSE06 the film's bands, and probably its defects' levels with them, lie 1.7 eV lower against the channel than on a cation-terminated (001) face, and the barrier for electrons is 1.1 eV in place of 2.8. Measured barriers are nearer the latter.", "method": "Plane-wave PAW DFT in our DFT code, with waves that fade out about a cutoff of 510 eV and end at 561, the one k-point (¼, ¼, ¼) and 0.01 eV of Gaussian smearing. A model of springs sketched routes for this step, with its possible partners and the sides from which they meet. PET-MAD and another learned potential followed those, and proposed 7 routes. The meta-GGA r²SCAN took a single point at each one's top, and relaxed the ends of each, with all atoms free in a fixed lattice. It ran a climbing-image nudged elastic band of five inner images on 1 of them. The screened hybrid HSE06 then relaxed that route's ends and band again. The values in the double range-separated hybrid HISS and the long-range corrected hybrid LC-ωPBE are single points on HSE06's structures. The values in r²SCAN+rVV10 and the GGA RPBE are single points on r²SCAN's structures. The periodic images of each stage's fitted dipole are removed by this study's own model of layered dielectrics. Every functional's start, top and end were solved with a search for lower electronic states. This is one step at one site of one model, and another mechanism can be lower. The energies have no vibrations, tunnelling or temperature.", "known_errors": "Against 10 measured activation energies of H₂'s reaction with dangling bonds and of the H's loss, with zero-point terms, HSE06 was 0.35 eV off on average (16% of their size). That missed our marks, but beat predicting no change between like cases. The others' mean misses were: HISS 0.36 eV (17%), r²SCAN 0.39 eV (18%). At the Si and Ge of a channel, its barriers counted from H₂ in the gas were on average 0.33 eV too low (21%), and its energies to free an H atom 0.48 eV too high (18%). Some of the measured barriers count from H₂ dissolved in the oxide, which could move that first error by 0.1 eV (6%) either way. Those are all in Si, SiGe, SiC or SiO₂, and no other material's, passivant's or step's energy was checked. In 162 cases drawn at random, a wider search from another seed found a top over 0.1 eV lower in r²SCAN for 11, by up to 1.05 eV (65% of its barrier). In 124 cases, VASP's r²SCAN barrier on the same structures differed by 0.01 eV on average (0.9%). A site alone was relaxed once from the clean stack's structure, with no search for lower forms. ", "notes": ["The path was begun for the named step, so a more direct one between these ends can be much lower.", "In HSE06 and r²SCAN the step between the relaxed ends differs from its name, as As99–As104 also breaks, As104–N248 also forms and As101–N248 is parted at both ends.", "In HSE06 and r²SCAN the H that is given off ends bonded to As101, and not as a free atom.", "In HSE06 the program warned that an end may lie above its minimum, which would make the barrier from it too low."], "conventions": "The reaction energy is the end's less the start's. Each is this route's own local minimum, with the reactants or the products side by side, and their lowest form can lie well under it. Atoms keep their numbers in the clean stack, but for added ones and the site's own H, which follow those, and z runs across the layers. Each near atom is given in one periodic image, so a bond may cross the cell's edge. An IAO charge is an atom's charge in our DFT code's intrinsic atomic orbitals.", "bonds_in_HSE06": {"broken": ["As99–As104", "N248–H251"], "formed": ["As101–H251", "As104–N248"]}, "barrier_eV": {"HSE06": 1.24, "HISS": 1.26, "LC-ωPBE": 1.18, "r²SCAN": 1.1, "r²SCAN+rVV10": 1.11, "RPBE": 1.04}, "reverse_barrier_eV": {"HSE06": 0.51, "HISS": 0.52, "LC-ωPBE": 0.55, "r²SCAN": 0.4, "r²SCAN+rVV10": 0.4, "RPBE": 0.31}, "reaction_energy_eV": {"HSE06": 0.74, "HISS": 0.74, "LC-ωPBE": 0.63, "r²SCAN": 0.7, "r²SCAN+rVV10": 0.71, "RPBE": 0.74}, "eV over the neutral dangling bond alone and NH₃ in the gas": {"start": {"HSE06": -0.25, "HISS": -0.37, "LC-ωPBE": -0.55, "r²SCAN": -0.46, "r²SCAN+rVV10": -0.72, "RPBE": 0.52}, "top": {"HSE06": 1.0, "HISS": 0.89, "LC-ωPBE": 0.63, "r²SCAN": 0.64, "r²SCAN+rVV10": 0.38, "RPBE": 1.56}, "end": {"HSE06": 0.49, "HISS": 0.36, "LC-ωPBE": 0.08, "r²SCAN": 0.24, "r²SCAN+rVV10": -0.02, "RPBE": 1.26}}, "agreement_of_the_functionals": {"spread_of_the_barrier": "0.22 eV, or 18% of HSE06's barrier", "all_give_the_reaction_energy_one_sign": true}, "paths": {"HSE06": {"distance_along_it_angstrom": [0.0, 1.08, 2.26, 3.63, 4.9, 6.17, 7.7], "uncorrected_energy_eV": [0.0, 1.25, 1.15, 0.98, 0.71, 0.9, 0.74], "lengths_angstrom": {"As99–As104": [2.44, 2.53, 2.95, 3.43, 3.69, 3.31, 2.8], "As101–N248": [3.34, 3.44, 3.51, 3.53, 3.53, 3.53, 3.56], "As101–H251": [2.31, 1.54, 1.51, 1.52, 1.54, 1.54, 1.54], "As104–N248": [2.95, 2.61, 2.07, 1.98, 1.97, 1.95, 2.04], "N248–H251": [1.03, 1.93, 2.34, 2.4, 2.47, 2.48, 2.5]}}, "r²SCAN": {"distance_along_it_angstrom": [0.0, 0.67, 1.35, 1.88, 2.44, 3.0, 3.5], "uncorrected_energy_eV": [0.0, 0.19, 1.11, 1.05, 0.84, 0.72, 0.7], "lengths_angstrom": {"As99–As104": [2.45, 2.48, 2.55, 2.67, 2.87, 2.92, 2.84], "As101–N248": [3.32, 3.11, 3.44, 3.52, 3.55, 3.52, 3.55], "As101–H251": [2.29, 2.02, 1.54, 1.51, 1.52, 1.53, 1.54], "As104–N248": [2.95, 3.0, 2.59, 2.34, 2.09, 2.04, 2.05], "N248–H251": [1.04, 1.1, 1.95, 2.2, 2.34, 2.44, 2.48]}}}, "hydrogen's_vibrations_in_r²SCAN": {"moving_atoms_with_all_others_held": ["H251"], "harmonic_modes_per_cm": {"start": [1040, 1185, 2957], "top": [374, 510, 1979], "end": [482, 797, 2039]}, "note": "The top's unstable mode needs atoms that are held here, so it isn't among these, and the top's zero-point term keeps a mode too many.", "zero_point_energy_to_add_eV": {"barrier": {"H": -0.144, "D": -0.102}, "reverse_barrier": {"H": -0.028, "D": -0.02}, "reaction_energy": {"H": -0.116, "D": -0.082}}}, "rates": {"about": "Estimates as (kT/h) exp(−barrier/kT), with any zero-point term above, and with no entropy or tunnelling. They are for atoms that already lie as at that end, so the supply of a reactant isn't in them. A barrier under 0.15 eV has none, nor has a path with no top between its ends, or an end that is held or that lies over a dip. The isotope ratio is from the harmonic partition functions of the modes above. An error of 0.1 eV is a factor of 18 at 125 °C, and of 6 at 400 °C.", "forward at 125 °C": {"log10_per_second": {"HSE06": -1.0, "HISS": -1.2, "LC-ωPBE": -0.2, "r²SCAN": 0.8, "r²SCAN+rVV10": 0.7, "RPBE": 1.6}, "spread_in_decades": 2.8, "rate_over_that_with_D_for_every_moving_H": 2.7}, "forward at 400 °C": {"log10_per_second": {"HSE06": 4.9, "HISS": 4.8, "LC-ωPBE": 5.4, "r²SCAN": 6.0, "r²SCAN+rVV10": 5.9, "RPBE": 6.4}, "spread_in_decades": 1.6, "rate_over_that_with_D_for_every_moving_H": 1.6}, "reverse at 125 °C": {"log10_per_second": {"HSE06": 6.8, "HISS": 6.7, "LC-ωPBE": 6.3, "r²SCAN": 8.2, "r²SCAN+rVV10": 8.2, "RPBE": 9.3}, "spread_in_decades": 3.0, "rate_over_that_with_D_for_every_moving_H": 1.2}, "reverse at 400 °C": {"log10_per_second": {"HSE06": 9.5, "HISS": 9.5, "LC-ωPBE": 9.2, "r²SCAN": 10.4, "r²SCAN+rVV10": 10.4, "RPBE": 11.0}, "spread_in_decades": 1.8, "rate_over_that_with_D_for_every_moving_H": 1.1}}, "electrons_in_HSE06": {"gap of In₀.₅Ga₀.₅As, eV": 0.52, "start": {"iao_charges": {"N248": -0.71, "H249": 0.31, "H250": 0.3, "H251": 0.29, "As101": -0.26}, "hirshfeld_spins": {"As101": 0.3, "As98": 0.24, "Al135": 0.09}, "localised orbitals over the valence edge of In₀.₅Ga₀.₅As": [{"eV": -0.02, "spin": "up", "filling": 1.0, "largest_shares": {"As98": 0.23, "As101": 0.22, "Al135": 0.08, "H251": 0.06}}, {"eV": 0.94, "spin": "down", "filling": 0.0, "largest_shares": {"As101": 0.2, "As98": 0.19, "Al135": 0.07, "H251": 0.06}}]}, "top": {"iao_charges": {"N248": -0.86, "H249": 0.28, "H250": 0.27, "H251": 0.05, "As101": -0.2}, "hirshfeld_spins": {"As98": 0.53}, "localised orbitals over the valence edge of In₀.₅Ga₀.₅As": [{"eV": 0.13, "spin": "down", "filling": 0.0, "largest_shares": {"As98": 0.46}}]}, "end": {"iao_charges": {"N248": -0.76, "H249": 0.28, "H250": 0.29, "H251": -0.06, "As101": -0.1}, "hirshfeld_spins": {"As104": 0.36, "As99": 0.27, "N248": 0.08}, "localised orbitals over the valence edge of In₀.₅Ga₀.₅As": [{"eV": 0.57, "spin": "down", "filling": 0.0, "largest_shares": {"As104": 0.29, "As99": 0.21, "Ga92": 0.05, "N248": 0.05}}]}}, "ends_in_HSE06": {"start": [{"atom": "N248", "bonds_angstrom": {"H249": 1.017, "H250": 1.021, "H251": 1.032, "Al225": 1.951}, "bond_angles_degrees": [105.6, 105.7, 107.6, 109.6, 111.7, 116.0]}, {"atom": "H249", "bonds_angstrom": {"N248": 1.017}}, {"atom": "H250", "bonds_angstrom": {"N248": 1.021}}, {"atom": "H251", "bonds_angstrom": {"N248": 1.032}}, {"atom": "As101", "bonds_angstrom": {"Ga94": 2.447, "Al236": 2.479, "In93": 2.733}, "bond_angles_degrees": [109.9, 111.1, 124.0]}], "end": [{"atom": "N248", "bonds_angstrom": {"H250": 1.019, "H249": 1.02, "Al225": 1.904, "As104": 2.042}, "bond_angles_degrees": [101.4, 102.7, 104.1, 104.2, 106.2, 134.9]}, {"atom": "H249", "bonds_angstrom": {"N248": 1.02}}, {"atom": "H250", "bonds_angstrom": {"N248": 1.019}}, {"atom": "H251", "bonds_angstrom": {"As101": 1.537}}, {"atom": "As101", "bonds_angstrom": {"H251": 1.537, "Ga94": 2.463, "Al236": 2.481, "In93": 2.746}, "bond_angles_degrees": [77.6, 91.5, 97.0, 116.7, 117.5, 125.7]}]}, "near_atoms_in_HSE06_angstrom": {"start": {"H251": [-0.05, -0.71, 0.21], "As101": [-1.05, 1.32, -0.29], "H249": [1.47, -1.3, 0.12], "N248": [0.54, -1.5, 0.49], "H250": [0.18, -2.31, -0.02], "Al236": [-0.51, 1.21, 2.13], "In93": [-2.16, -0.74, -1.7], "O220": [-0.73, -0.43, 2.79], "Ga94": [0.81, 2.32, -1.52], "Al225": [0.44, -1.76, 2.42], "O116": [1.18, 1.78, 2.4], "O247": [2.01, -0.89, 2.68], "As86": [2.25, 0.71, -2.88], "O145": [-1.05, -2.79, 2.24], "Al223": [2.61, 0.71, 2.56], "Al117": [-2.25, -1.52, 2.65], "As87": [-0.37, -2.09, -3.16], "O148": [-1.91, 2.15, 2.76], "As100": [-3.12, -2.74, -0.27], "As104": [2.95, -3.03, -0.28], "Ga96": [1.04, -3.69, -1.88], "In89": [3.99, -0.9, -1.57], "As103": [-1.2, -4.38, -0.54], "O243": [1.01, -2.58, 3.97], "As98": [-3.33, 3.07, -0.44], "Al171": [-1.0, -4.53, 1.92], "O191": [0.84, -4.88, 2.43], "As99": [4.9, -4.44, -0.66]}, "top, those over 0.1 Å from the start": {"H251": [0.0, 0.0, 0.0], "As101": [-0.93, 1.2, -0.29], "H249": [1.42, -1.11, 0.05], "N248": [0.75, -1.7, 0.51], "H250": [0.03, -1.97, -0.14], "Al225": [0.48, -1.77, 2.32], "As104": [2.88, -3.06, -0.16], "Ga96": [1.03, -3.69, -1.78], "In89": [3.95, -1.0, -1.52], "As98": [-3.56, 3.24, -0.6]}, "end, those over 0.1 Å from the start": {"H251": [0.7, 0.21, -0.41], "As101": [-0.61, 1.01, -0.32], "H249": [0.88, -1.13, 0.21], "N248": [0.93, -2.07, 0.59], "H250": [0.14, -2.55, 0.16], "Al236": [-0.42, 1.16, 2.15], "O220": [-0.65, -0.5, 2.73], "Ga94": [0.84, 2.51, -1.63], "Al225": [0.51, -1.87, 2.43], "As86": [2.21, 0.82, -2.96], "As87": [-0.49, -2.06, -3.26], "As104": [2.52, -2.83, -0.45], "Ga96": [0.76, -3.76, -2.0], "In89": [3.88, -0.74, -1.57], "As103": [-1.3, -4.42, -0.54], "As98": [-3.31, 2.97, -0.39], "As99": [4.87, -4.35, -0.55]}}, "run_times": ["r²SCAN relaxation in our DFT code (247 atoms): 162 s on 16 vCPUs (AMD EPYC).", "r²SCAN single point with a search for lower states in our DFT code, 2 runs (246 to 247 atoms): 108 to 214 s each on 32 vCPUs (AMD EPYC, Intel Xeon).", "sketches of the reaction's routes from a model of springs: 5 s on 2 vCPUs (AMD EPYC).", "searches for saddles and their ends with a learned potential, and not DFT (250 atoms): 86 s on one shared H100.", "r²SCAN single point in our DFT code, 7 runs (250 atoms): 168 to 334 s each on 16 vCPUs (AMD EPYC, Intel Xeon).", "r²SCAN relaxation of a reaction's end in our DFT code, 15 runs (246 to 250 atoms): 362 to 2,711 s each on 16 vCPUs (AMD EPYC, AMD EPYC 9755, Intel Xeon).", "search of the reaction's routes with the learned potential PET-MAD (250 atoms): 746 s on 16 vCPUs (AMD EPYC).", "r²SCAN elastic band in our DFT code (250 atoms): 157 s on one H100.", "r²SCAN single point with a search for lower states in our DFT code, 3 runs (250 atoms): 19 s each on one H100.", "HSE06 relaxation in our DFT code (247 atoms): 280 s on 32 vCPUs (AMD EPYC).", "HSE06 single point with a search for lower states in our DFT code, 2 runs (246 to 247 atoms): 54 to 55 s each on one H200.", "HSE06 relaxation of a reaction's end in our DFT code, 2 runs (250 atoms): 37 to 42 s each on one H100.", "HSE06 elastic band in our DFT code (250 atoms): 990 s on one H100.", "HSE06 single point with a search for lower states in our DFT code, 3 runs (250 atoms): 59 to 60 s each on one H100.", "HSE06 relaxation of a reaction's end in our DFT code (246 atoms): 34 s on one H200.", "HISS single point with a search for lower states in our DFT code, 3 runs (250 atoms): 70 to 101 s each on one H100.", "HISS single point with a search for lower states in our DFT code, 2 runs (246 to 247 atoms): 64 to 81 s each on one H200.", "RPBE single point with a search for lower states in our DFT code, 3 runs (250 atoms): 17 to 18 s each on one H100.", "RPBE single point with a search for lower states in our DFT code, 2 runs (246 to 247 atoms): 78 to 130 s each on 32 vCPUs (AMD EPYC).", "r²SCAN+rVV10 single point with a search for lower states in our DFT code, 3 runs (250 atoms): 19 to 31 s each on one H100.", "r²SCAN+rVV10 single point with a search for lower states in our DFT code, 2 runs (246 to 247 atoms): 88 to 198 s each on 32 vCPUs (AMD EPYC).", "LC-ωPBE single point with a search for lower states in our DFT code, 3 runs (250 atoms): 142 to 168 s each on one H100.", "LC-ωPBE single point with a search for lower states in our DFT code, 2 runs (246 to 247 atoms): 117 to 129 s each on one H200.", "r²SCAN displacements of hydrogen in our DFT code, 3 runs (250 atoms): 478 to 891 s each on 16 vCPUs (AMD EPYC, AMD EPYC 9755)."]}